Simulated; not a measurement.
{"formula": "Hf3Ni2Zn9", "space_group": "Immm", "property": "plasma frequency and Fermi velocity", "method": {"name": "r²SCAN", "program": "The DFT code and BoltzTraP2 26.3.1", "known_error": "In our tests on 28 metals, its plasma frequencies missed the measured ones by 13% in the median and were mostly too high, most of all in the magnets Fe and FeSn, at 1.7 and 2.6 times the measured."}, "notes": ["BoltzTraP2 interpolated the bands from 3278 irreducible k-points. The sums over the Fermi surface are at 300 K, without spin–orbit coupling. The plasma frequency is Drude's, unscreened. All electrons are taken to have one mean free path λ, which isn't calculated. Correlations that make electrons heavier are left out."], "structure": {"cell": {"a": 4.166, "b": 9.122, "c": 10.994}, "sites": [["Hf", "2a", 0, 0, 0], ["Hf", "4i", 0, 0, 0.2946], ["Ni", "4h", 0, 0.1491, 0.5], ["Zn", "2d", 0.5, 0, 0.5], ["Zn", "8l", 0, 0.2777, 0.1368], ["Zn", "8l", 0, 0.3659, 0.3618]], "relaxed_in": "r²SCAN", "starting_structure": "a calculated one from the Alexandria database"}, "values": {"plasma_frequency_eV": 3.92, "rms_fermi_velocity_1e5_m_per_s": 4.72, "resistivity_times_mean_free_path_1e-16_ohm_m2": 16.2, "lowest_plasma_frequency_eV": 3.01, "highest_plasma_frequency_eV": 4.44, "resistivity_times_mean_free_path_along_best_axis_1e-16_ohm_m2": 13.8, "resistivity_times_mean_free_path_along_worst_axis_1e-16_ohm_m2": 23.2}, "ground_state": {"method": "r²SCAN", "program": "dft", "energy_above_hull_meV_per_atom": 27, "magnetic_order": "none"}, "notes_on_the_results": {"notes": ["The plasma frequency is 4.44 eV along c, 4.17 along a and 3.01 along b, with a root mean square of 3.92. On their own k-mesh, these sums have 0.39 states per eV and atom at the Fermi level.", "The resistivity times λ is 13.8 × 10⁻¹⁶ Ω m² along c, 14.3 along a and 23.2 along b, with a harmonic mean of 16.2."]}, "run_times": {"this_property": ["r²SCAN single point with band energies, 11 runs (14 atoms, 288 k-points): from 13 s (bands at 72 k-points) to 1.7 min (bands at 1,093 k-points) on 16 vCPUs, summing to 9.8 min.", "BoltzTraP2, band interpolation and Boltzmann transport, 4 runs (14 atoms, 7 bands): from 2 s (72 irreducible k-points) to 10 s (1,151 irreducible k-points) on 4 vCPUs (AMD EPYC), summing to 20 s.", "BoltzTraP2, band interpolation and Boltzmann transport (14 atoms, 7 bands, 3,278 irreducible k-points): 31 s on 32 vCPUs (AMD EPYC).", "Together these used 2.9 vCPU-hours."]}}